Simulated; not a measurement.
{"material": "amorphous Zr₀.₇Ta₀.₃O₂.₁₅ on SiGe₃", "family": "amorphous insulators on silicon, germanium and other cubic channels", "design": {"channel": "SiGe3", "host": "Zr", "guest": "Ta", "share": 0.3, "nitrogen": 0}, "what": "one cell of amorphous Zr₀.₇Ta₀.₃O₂.₁₅", "formula": "Ta10Zr23O71", "method": "Quenched from the melt with the learned potential PET-MAD, which also gave the vibrations, and relaxed with its cell in r²SCAN (our DFT code). The gap with vibrations is from one snapshot, so its difference from the gap at rest is noisy. A gap is at Γ. It passes over one filled level for every 20 anions, and up to as many empty ones that are spread over fewer than ten atoms. The optical permittivity is from r²SCAN in VASP.", "check_against_measurements": {"summary": "This method failed its check, against internal photoemission from one group on 12 channels and photoemission from seven groups on silicon. Between channels, a change in the insulator's conduction edge over the channel's valence edge was 0.68 eV off (root mean square), where 0.5 was allowed and predicting no change gives 0.70. A change of insulator was 0.69 eV off for electrons, against 0.64, and 0.87 for holes, against 0.92. Without silica, both were about twice as far off as predicting no change. Against internal photoemission, the conduction edges of insulators other than silica lay 0.5 eV too low on silicon, on average, and 0.5 eV too high on germanium. Barriers for holes were 0.7 eV too high on average, and Al₂O₃'s and HfO₂'s on silicon 0.9 to 2.3 eV too high. Nine of the alloy channels weren't compared, SiGe among them. The channel's gap, which the barrier for electrons subtracts, is unchecked, as are the density, the permittivity and the bonds.", "properties": {}}, "caveats": ["By our own rule, a cell is partly crystallised if its cations' strongest Bragg peak is over half a perfect crystal's. Glassy ones have 0.15 to 0.4 of it, and some lie between.", "The hybrid's gaps of these glasses can miss those of real films by about 2 eV either way. Silica's is 9.9 eV against a measured 8.9 (Afanas'ev and Stesmans, 2000)."], "quench_ps": 13.8, "partly_crystallised": false, "density_g_cm3": 5.839, "optical_permittivity_zz": 4.172, "gap_ev": {"r2scan": 4.054, "hse06": 5.145, "dielectric_dependent_pbe0": 5.817, "dielectric_dependent_pbe0_with_vibrations": 5.762}, "cations": {"Ta": {"anions_around": 5.4, "median_bond_angstrom": 1.935}, "Zr": {"anions_around": 6.609, "median_bond_angstrom": 2.139}}, "largest_force_left_ev_angstrom": 0.033, "structure_from_learned_potential": {"lattice_angstrom": [[11.287, 0.0, 0.0], [0.0, 11.287, 0.0], [0.0, 0.0, 11.287]], "sites_fractional": [["Ta", 0.6093, 0.8645, 0.0959], ["O", 0.4012, 0.5592, 0.675], ["O", 0.9963, 0.3941, 0.6624], ["Ta", 0.8494, 0.829, 0.8866], ["O", 0.5053, 0.1969, 0.1707], ["O", 0.6121, 0.5976, 0.5231], ["O", 0.946, 0.4018, 0.1707], ["O", 0.682, 0.7881, 0.9539], ["O", 0.4967, 0.3704, 0.9678], ["O", 0.0989, 0.1186, 0.9343], ["O", 0.5607, 0.15, 0.8402], ["O", 0.6514, 0.4802, 0.7782], ["O", 0.1518, 0.4656, 0.0025], ["O", 0.8991, 0.2285, 0.3414], ["Zr", 0.4119, 0.042, 0.1199], ["Ta", 0.6255, 0.0316, 0.7511], ["O", 0.9533, 0.8505, 0.3497], ["O", 0.5182, 0.622, 0.8862], ["Ta", 0.4443, 0.622, 0.5296], ["Zr", 0.247, 0.3959, 0.357], ["O", 0.1173, 0.5602, 0.7408], ["Ta", 0.7231, 0.5526, 0.4058], ["Zr", 0.5939, 0.2187, 0.0053], ["O", 0.4129, 0.409, 0.2127], ["O", 0.0868, 0.0634, 0.534], ["O", 0.5821, 0.2387, 0.4151], ["O", 0.1491, 0.2495, 0.7338], ["Zr", 0.9075, 0.7582, 0.1984], ["O", 0.6025, 0.0314, 0.0459], ["O", 0.9245, 0.9689, 0.976], ["O", 0.0546, 0.8598, 0.1332], ["O", 0.8656, 0.9112, 0.5508], ["Zr", 0.4251, 0.5996, 0.2245], ["Zr", 0.4628, 0.1912, 0.5572], ["O", 0.1086, 0.0727, 0.2652], ["Zr", 0.1589, 0.6174, 0.1067], ["O", 0.925, 0.1973, 0.0884], ["O", 0.5197, 0.91, 0.7481], ["Zr", 0.1526, 0.7362, 0.7607], ["Ta", 0.0174, 0.538, 0.5749], ["O", 0.3395, 0.2438, 0.4316], ["Ta", 0.6886, 0.6023, 0.8797], ["Zr", 0.7707, 0.8941, 0.4042], ["Zr", 0.0354, 0.8781, 0.5162], ["O", 0.8326, 0.2316, 0.5738], ["O", 0.3817, 0.4982, 0.4369], ["Zr", 0.5725, 0.3407, 0.2646], ["O", 0.3477, 0.5707, 0.0494], ["O", 0.9481, 0.1208, 0.7417], ["Zr", 0.0096, 0.211, 0.6137], ["Zr", 0.1082, 0.9377, 0.9629], ["Zr", 0.0322, 0.2371, 0.2267], ["Zr", 0.4464, 0.886, 0.3979], ["O", 0.1793, 0.8656, 0.6389], ["O", 0.7692, 0.9755, 0.8182], ["O", 0.1872, 0.7383, 0.9571], ["O", 0.1857, 0.8916, 0.3992], ["O", 0.8666, 0.5366, 0.5022], ["O", 0.5916, 0.5292, 0.2868], ["O", 0.7479, 0.8621, 0.192], ["O", 0.5171, 0.9225, 0.2312], ["O", 0.4786, 0.3266, 0.6626], ["O", 0.0138, 0.6241, 0.2007], ["O", 0.4396, 0.8922, 0.0076], ["O", 0.3991, 0.7837, 0.5618], ["O", 0.2021, 0.3107, 0.1909], ["O", 0.7709, 0.5117, 0.9928], ["Zr", 0.9109, 0.1351, 0.9105], ["O", 0.2939, 0.3648, 0.8604], ["O", 0.2385, 0.9825, 0.0831], ["O", 0.9587, 0.3452, 0.9113], ["O", 0.8021, 0.6915, 0.7896], ["O", 0.2427, 0.9716, 0.8373], ["O", 0.7602, 0.2356, 0.9375], ["O", 0.3745, 0.016, 0.5097], ["O", 0.783, 0.6855, 0.3307], ["O", 0.3297, 0.7605, 0.7876], ["O", 0.0129, 0.8327, 0.823], ["O", 0.3295, 0.0133, 0.2833], ["O", 0.2409, 0.5451, 0.2496], ["O", 0.1194, 0.2655, 0.4073], ["O", 0.2718, 0.764, 0.186], ["Ta", 0.7627, 0.2162, 0.4299], ["Zr", 0.1083, 0.4024, 0.8286], ["O", 0.3504, 0.1821, 0.0014], ["O", 0.4312, 0.7088, 0.3639], ["O", 0.7443, 0.0612, 0.3728], ["O", 0.6965, 0.3235, 0.134], ["Zr", 0.261, 0.1532, 0.8432], ["O", 0.7353, 0.3857, 0.3715], ["Zr", 0.3865, 0.731, 0.9583], ["Zr", 0.2162, 0.1034, 0.412], ["Zr", 0.3469, 0.922, 0.6826], ["Ta", 0.8492, 0.3616, 0.0489], ["O", 0.6178, 0.0979, 0.6006], ["O", 0.6065, 0.8646, 0.4558], ["O", 0.5229, 0.7123, 0.116], ["O", 0.0327, 0.7073, 0.5939], ["Ta", 0.1858, 0.9029, 0.2295], ["O", 0.3647, 0.1111, 0.7027], ["O", 0.893, 0.7398, 0.0167], ["Zr", 0.4715, 0.4394, 0.7934], ["Zr", 0.3161, 0.3736, 0.0504], ["O", 0.1286, 0.4963, 0.4678]]}, "structure_after_r2scan": {"lattice_angstrom": [[11.312, 0.062, -0.014], [0.062, 11.138, 0.071], [-0.014, 0.071, 11.386]], "sites_fractional": [["Ta", 0.6095, 0.8621, 0.0957], ["O", 0.4016, 0.559, 0.6735], ["O", 0.9926, 0.3928, 0.6654], ["Ta", 0.8515, 0.8291, 0.8873], ["O", 0.506, 0.1962, 0.172], ["O", 0.6119, 0.5949, 0.5235], ["O", 0.9431, 0.4015, 0.1721], ["O", 0.6846, 0.7858, 0.9559], ["O", 0.4947, 0.3726, 0.9679], ["O", 0.1017, 0.1226, 0.9353], ["O", 0.5606, 0.1558, 0.8418], ["O", 0.651, 0.4782, 0.7791], ["O", 0.1489, 0.4694, 0.0018], ["O", 0.9048, 0.2231, 0.3475], ["Zr", 0.4109, 0.0417, 0.1208], ["Ta", 0.6214, 0.0321, 0.7558], ["O", 0.9555, 0.8507, 0.3465], ["O", 0.5176, 0.6231, 0.8846], ["Ta", 0.4446, 0.6209, 0.5282], ["Zr", 0.2456, 0.3976, 0.3554], ["O", 0.1146, 0.5593, 0.7401], ["Ta", 0.7218, 0.5529, 0.4051], ["Zr", 0.5924, 0.2191, 0.0073], ["O", 0.4129, 0.4109, 0.2114], ["O", 0.0877, 0.0648, 0.5317], ["O", 0.5829, 0.2425, 0.4188], ["O", 0.1494, 0.2489, 0.733], ["Zr", 0.9087, 0.758, 0.1976], ["O", 0.6013, 0.0304, 0.0443], ["O", 0.9277, 0.9691, 0.975], ["O", 0.059, 0.8538, 0.1321], ["O", 0.8682, 0.9134, 0.5449], ["Zr", 0.4207, 0.6032, 0.2242], ["Zr", 0.4629, 0.1921, 0.5562], ["O", 0.1087, 0.0709, 0.2651], ["Zr", 0.1555, 0.622, 0.1039], ["O", 0.9231, 0.1949, 0.092], ["O", 0.517, 0.9084, 0.7557], ["Zr", 0.152, 0.7366, 0.7594], ["Ta", 0.0155, 0.5373, 0.5753], ["O", 0.3401, 0.2441, 0.43], ["Ta", 0.688, 0.603, 0.8783], ["Zr", 0.7725, 0.8939, 0.4013], ["Zr", 0.038, 0.8786, 0.5131], ["O", 0.831, 0.2274, 0.5754], ["O", 0.3778, 0.4992, 0.4368], ["Zr", 0.5717, 0.3406, 0.2655], ["O", 0.3448, 0.5727, 0.0477], ["O", 0.9507, 0.1172, 0.7458], ["Zr", 0.0079, 0.2081, 0.6171], ["Zr", 0.1109, 0.9377, 0.9626], ["Zr", 0.0327, 0.2386, 0.2271], ["Zr", 0.4503, 0.8875, 0.3987], ["O", 0.18, 0.866, 0.6381], ["O", 0.7669, 0.9752, 0.8196], ["O", 0.1882, 0.7437, 0.9555], ["O", 0.188, 0.8904, 0.3987], ["O", 0.8651, 0.5371, 0.5029], ["O", 0.5889, 0.5304, 0.2899], ["O", 0.7487, 0.863, 0.1894], ["O", 0.5183, 0.92, 0.2305], ["O", 0.477, 0.3263, 0.6626], ["O", 0.0131, 0.6208, 0.2017], ["O", 0.4389, 0.8932, 0.0083], ["O", 0.4019, 0.7854, 0.5608], ["O", 0.2032, 0.3099, 0.1882], ["O", 0.7693, 0.5126, 0.9933], ["Zr", 0.9127, 0.1395, 0.9129], ["O", 0.29, 0.3624, 0.8624], ["O", 0.2376, 0.9837, 0.0849], ["O", 0.9567, 0.345, 0.9142], ["O", 0.8034, 0.6914, 0.7911], ["O", 0.2421, 0.9709, 0.8366], ["O", 0.7594, 0.2361, 0.9404], ["O", 0.3742, 0.018, 0.5093], ["O", 0.783, 0.6862, 0.33], ["O", 0.3286, 0.7575, 0.7855], ["O", 0.012, 0.8323, 0.8218], ["O", 0.3299, 0.0123, 0.2834], ["O", 0.2383, 0.5464, 0.2461], ["O", 0.1217, 0.2664, 0.3999], ["O", 0.276, 0.7631, 0.1861], ["Ta", 0.7658, 0.2162, 0.4302], ["Zr", 0.1054, 0.4013, 0.8299], ["O", 0.354, 0.1811, 0.0012], ["O", 0.4328, 0.7102, 0.3641], ["O", 0.7391, 0.063, 0.3694], ["O", 0.6945, 0.3245, 0.1344], ["Zr", 0.2643, 0.1548, 0.8429], ["O", 0.739, 0.3852, 0.3674], ["Zr", 0.3866, 0.7318, 0.956], ["Zr", 0.218, 0.1027, 0.4104], ["Zr", 0.3476, 0.9209, 0.6825], ["Ta", 0.8463, 0.3606, 0.0516], ["O", 0.6155, 0.095, 0.6044], ["O", 0.6103, 0.8626, 0.4555], ["O", 0.5225, 0.7101, 0.1139], ["O", 0.033, 0.7082, 0.5927], ["Ta", 0.186, 0.902, 0.2301], ["O", 0.3667, 0.1103, 0.7037], ["O", 0.8979, 0.7386, 0.0169], ["Zr", 0.4737, 0.439, 0.7925], ["Zr", 0.3145, 0.376, 0.0505], ["O", 0.1262, 0.4945, 0.4692]]}, "run_times": ["r²SCAN and HSE06 on the channel's crystal in our DFT code (8 atoms): 227 s on 16 vCPUs (AMD EPYC).", "melt, quench and vibrations of the glass with PET-MAD, 6 runs (104 atoms): 2,234 to 3,612 s each on 4 vCPUs (AMD EPYC).", "r²SCAN relaxation of the glass in our DFT code, 6 runs (104 atoms): 154 to 640 s each on 16 vCPUs (AMD EPYC, Intel Xeon).", "levels of the glass in our DFT code, once with HSE06 and twice with dielectric-dependent PBE0, 6 runs (104 atoms): 223 to 588 s each on 16 vCPUs (AMD EPYC, Intel Xeon).", "melt and quench of the insulator on the channel with PET-MAD, 10 runs (230 atoms): 1,165 to 2,558 s each on 16 vCPUs (AMD EPYC).", "r²SCAN relaxation of the stack in our DFT code, 10 runs (230 atoms): 184 to 433 s each on 16 vCPUs (AMD EPYC)."]}